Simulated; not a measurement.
{"formula": "CuMgMn4O8", "space_group": "P1", "property": "refractive index and optical absorption", "method": {"name": "r²SCAN+U by independent particles, moved to HSE06's gap, without excitons, local fields, phonons or spin–orbit coupling", "program": "dft", "known_error": "We have no test on magnets, and in our tests on 54 other crystals with direct gaps over 1.2 eV, it missed the refractive index measured below the gap by 3% on average."}, "notes": ["HSE06 can hold up moments and open a false gap in a compound that is really a metal, as many with one d electron or a mixed valence are.", "The onsets share the error of HSE06's gap. In our tests on 44 magnetic insulators of 3d metals, HSE06 missed the measured gap, mostly an edge of absorption, by 0.7 eV on average, and was usually too wide.", "Coordinates of k are in the reciprocal axes of the conventional cell.", "The remaining notes are on the crystal's structure and ground state.", "r²SCAN binds monovalent Cu in oxides too weakly against divalent Cu and the metal, by about 0.1 eV for each Cu atom in our test against measurement. So it makes Cu₂O unstable against CuO and Cu, though the real one is stable.", "r²SCAN+U can choose the wrong magnetic order, or give one to a crystal that really has none.", "With a U, an order of the d orbitals can distort a crystal far more than it really does."], "caution": "Some of these results are doubtful; see the notes after them.", "values": {"refractive_index_at_long_wavelengths": 2.25, "electronic_permittivity": 5.08, "refractive_index_at_589_nm": 2.52, "refractive_index_at_589_nm_by_polarisation": {"at 9° from b": 2.46, "nearly perpendicular to the bc plane": 2.5, "at 38° from c": 2.59}, "birefringence_at_long_wavelengths": 0.139, "birefringence_at_589_nm": 0.131, "abbe_number": null, "onset_of_direct_absorption_at_1_per_μm_eV": 2.12, "onset_above_band_gap_eV": 0.43, "onset_of_direct_absorption_at_10_per_μm_eV": 2.88, "direct_absorption_at_589_nm_per_μm": 0.86, "efficiency_of_an_ideal_solar_cell_0.5_μm_thick_by_direct_absorption_percent": 15.0}, "structure": {"cell": {"a": 5.763, "b": 5.767, "c": 6.073, "alpha": 118.2, "beta": 117.16, "gamma": 90.84}, "sites": [["Cu", "1a", 0, 0, 0], ["Mg", "1a", 0.608, 0.363, 0.2258], ["Mn", "1a", 0.3888, 0.6358, 0.7724], ["Mn", "1a", 0.5002, 0.9996, 0.5], ["Mn", "1a", 0.9979, 0.9997, 0.4997], ["Mn", "1a", 0.9997, 0.4976, 0.9997], ["O", "1a", 0.2106, 0.2489, 0.985], ["O", "1a", 0.2469, 0.7738, 0.4957], ["O", "1a", 0.2585, 0.2225, 0.5099], ["O", "1a", 0.2706, 0.7827, 0.0725], ["O", "1a", 0.7265, 0.2183, 0.93], ["O", "1a", 0.7365, 0.7702, 0.4819], ["O", "1a", 0.7481, 0.2255, 0.4967], ["O", "1a", 0.7925, 0.7516, 0.0166]], "relaxed_in": "r²SCAN+U (U = 1.7 eV on Mn)", "starting_structure": "a calculated one from the Materials Project"}, "ground_state": {"method": "r²SCAN+U", "program": "dft", "energy_above_hull_meV_per_atom": 42, "magnetic_order": "ferrimagnetic"}, "notes_on_the_results": {"notes": ["Every transition is moved up by 1.44 eV, which makes the least direct gap 2.06 eV, as in HSE06. The band gap in HSE06 is 1.69 eV, and without phonons nothing is absorbed between the two.", "The transition across r²SCAN+U's least direct gap, at the zone-boundary point k = (0.5, 0.5, −0.5), is weak: its Kane energy 2|p|²/m is 0.02 eV, as a mean over polarisations. No transition at that point up to 3.0 eV higher has a mean Kane energy of 1 eV.", "Some polarisation reaches 1 per μm at 2.08 eV, and at 2.28 eV all of them do, a spread of 0.20 eV. The first polarisation lies at 48° from c and the last at 35° from a, 81° apart.", "Up to 9 eV, the mean ε₂, smoothed by 0.1 eV, has 5 peaks, of which the lowest in energy and the most prominent are 3.6 at 4.1 eV, 4.5 at 5.9 eV, 4.7 at 6.7 eV and 4.0 at 8.4 eV.", "Light of 589 nm lies above the direct gap, so the index there is the real part of a complex one, which we haven't tested and which can change fast with the wavelength. The mean index rises by 0.0991 from 656 to 486 nm, for an Abbe number of 15.3, which doesn't count, since the crystal absorbs at or near those wavelengths.", "Sunlight (AM1.5G) offers 22.9 mA/cm² above the band gap of 1.69 eV, of which a film 500 nm thick on a mirror, with no reflection at its front, absorbs 11.9 by direct transitions. With only the radiative loss of a perfect absorber with that gap, a film's efficiency would be 15.0%. With so indirect a gap a real film also absorbs with a phonon's help, as silicon does, and could be far more efficient. That is as uncertain as the absorption near the edge.", "The shift exceeds the gap that it corrects, so the strength of the absorption near the edge is uncertain. Where that absorption is strong, the index is uncertain too, even at long wavelengths. In a magnet one shift for all transitions is crude, and those within an ion's own shell, which colour many such crystals, are missing.", "The remaining notes are on the crystal's structure and ground state.", "The crystal's relaxation began in space group Cm with 14 atoms in the primitive cell, and didn't keep that symmetry.", "Against the structure on which the magnetic orders were first compared, the lowest one's relaxation strains the crystal by up to 1.3% and shifts atoms by up to 0.15 Å.", "The crystal has moments on Cu, which has no U, and in our tests on such compounds the gap in r²SCAN+U was typically a third of HSE06's."]}, "run_times": {"this_property": ["HSE06 single point with band energies (14 atoms, 48 k-points, bands at 6 k-points, spin-polarised): 50 s on 16 vCPUs (AMD EPYC).", "r²SCAN+U single point with independent-particle optics (14 atoms, 294 k-points, 129 bands, k·p interpolation between the k-points, spin-polarised): 2.1 min on 16 vCPUs (AMD EPYC).", "r²SCAN+U single point with independent-particle optics (14 atoms, 294 k-points, 1 k-point for the optics, 38 empty bands, spin-polarised): 2.1 min on 16 vCPUs (AMD EPYC).", "Together these used 82 vCPU-minutes."]}}